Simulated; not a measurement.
{"formula": "C11H8BrNO3", "space_group": "P-1", "property": "electric field gradients and quadrupole couplings", "method": {"name": "r²SCAN+rVV10", "program": "dft", "known_error": "In our tests on 74 crystals, 83 quadrupole couplings of various elements lay typically 10% from the measured ones, and within 25% four times in five, though small ones can be far off."}, "notes": ["The gradients are for atoms at rest. Vzz is the tensor's principal value of largest size. A coupling is the size of eQVzz/h, for the isotope's tabulated quadrupole moment Q (Stone, IAEA, INDC(NDS)-0833, 2021). A site's number counts its element's sites in the structure's order.", "Our tests had no ²H, and no ¹⁴N in a molecule. Where water or a CH₃, NH₃ or NH₄ group turns, a measured coupling is an average, and can be far smaller."], "caution": "Some of these results are doubtful; see the notes after them.", "values": {"sites": {"C1": {"Vzz_1e21_V_per_m2": -1.68, "asymmetry": 0.11}, "C2": {"Vzz_1e21_V_per_m2": 3.52, "asymmetry": 0.36}, "C3": {"Vzz_1e21_V_per_m2": 3.95, "asymmetry": 0.1}, "C4": {"Vzz_1e21_V_per_m2": 3.48, "asymmetry": 0.55}, "C5": {"Vzz_1e21_V_per_m2": -2.92, "asymmetry": 0.97}, "C6": {"Vzz_1e21_V_per_m2": 4.45, "asymmetry": 0.24}, "C7": {"Vzz_1e21_V_per_m2": -3.43, "asymmetry": 0.01}, "C8": {"Vzz_1e21_V_per_m2": 3.37, "asymmetry": 0.58}, "C9": {"Vzz_1e21_V_per_m2": 5.16, "asymmetry": 0.32}, "C10": {"Vzz_1e21_V_per_m2": 3.63, "asymmetry": 0.36}, "C11": {"Vzz_1e21_V_per_m2": 4.59, "asymmetry": 0.29}, "H1": {"Vzz_1e21_V_per_m2": 2.66, "asymmetry": 0.08, "isotope": "2H", "quadrupole_coupling_size_MHz": 0.184, "highest_NQR_line_MHz": 0.142}, "H2": {"Vzz_1e21_V_per_m2": 2.82, "asymmetry": 0.05, "isotope": "2H", "quadrupole_coupling_size_MHz": 0.195, "highest_NQR_line_MHz": 0.149}, "H3": {"Vzz_1e21_V_per_m2": 2.68, "asymmetry": 0.05, "isotope": "2H", "quadrupole_coupling_size_MHz": 0.185, "highest_NQR_line_MHz": 0.141}, "H4": {"Vzz_1e21_V_per_m2": 2.79, "asymmetry": 0.05, "isotope": "2H", "quadrupole_coupling_size_MHz": 0.193, "highest_NQR_line_MHz": 0.147}, "H5": {"Vzz_1e21_V_per_m2": 2.7, "asymmetry": 0.08, "isotope": "2H", "quadrupole_coupling_size_MHz": 0.187, "highest_NQR_line_MHz": 0.143}, "H6": {"Vzz_1e21_V_per_m2": 2.73, "asymmetry": 0.05, "isotope": "2H", "quadrupole_coupling_size_MHz": 0.189, "highest_NQR_line_MHz": 0.144}, "H7": {"Vzz_1e21_V_per_m2": 2.65, "asymmetry": 0.07, "isotope": "2H", "quadrupole_coupling_size_MHz": 0.183, "highest_NQR_line_MHz": 0.141}, "H8": {"Vzz_1e21_V_per_m2": 2.74, "asymmetry": 0.04, "isotope": "2H", "quadrupole_coupling_size_MHz": 0.189, "highest_NQR_line_MHz": 0.144}, "O1": {"Vzz_1e21_V_per_m2": 15.6, "asymmetry": 0.31, "isotope": "17O", "quadrupole_coupling_size_MHz": 9.63, "highest_NQR_line_MHz": 2.84}, "O2": {"Vzz_1e21_V_per_m2": -19.2, "asymmetry": 0.33, "isotope": "17O", "quadrupole_coupling_size_MHz": 11.9, "highest_NQR_line_MHz": 3.5}, "O3": {"Vzz_1e21_V_per_m2": -14.4, "asymmetry": 0.07, "isotope": "17O", "quadrupole_coupling_size_MHz": 8.93, "highest_NQR_line_MHz": 2.68}, "N": {"Vzz_1e21_V_per_m2": -8.2, "asymmetry": 0.05, "isotope": "14N", "quadrupole_coupling_size_MHz": 4.05, "highest_NQR_line_MHz": 3.09}, "Br": {"Vzz_1e21_V_per_m2": 73.4, "asymmetry": 0.05, "Vzz_axis": "towards a neighbouring C", "isotope": "79Br", "quadrupole_coupling_size_MHz": 548, "highest_NQR_line_MHz": 274}}}, "structure": {"cell": {"a": 4.003, "b": 11.311, "c": 11.329, "alpha": 93.24, "beta": 95.74, "gamma": 90.49}, "sites": [["C", "2i", 0.025, 0.0828, 0.2111], ["C", "2i", 0.027, 0.5917, 0.751], ["C", "2i", 0.046, 0.2016, 0.1899], ["C", "2i", 0.0743, 0.7067, 0.7315], ["C", "2i", 0.1426, 0.9682, 0.6916], ["C", "2i", 0.1446, 0.4452, 0.1483], ["C", "2i", 0.1874, 0.9981, 0.1405], ["C", "2i", 0.2081, 0.2363, 0.0882], ["C", "2i", 0.229, 0.1525, 0.6044], ["C", "2i", 0.2543, 0.351, 0.0676], ["C", "2i", 0.3662, 0.2614, 0.6768], ["H", "2i", -0.0385, 0.8245, 0.4659], ["H", "2i", 0.111, 0.5223, 0.6915], ["H", "2i", 0.1736, 0.3096, 0.7203], ["H", "2i", 0.1999, 0.7322, 0.6566], ["H", "2i", 0.2978, 0.1676, 0.0291], ["H", "2i", 0.3812, 0.3775, -0.0073], ["H", "2i", 0.4244, 0.101, 0.5663], ["H", "2i", 0.4226, 0.7566, 0.2591], ["O", "2i", 0.062, 0.0823, 0.6844], ["O", "2i", 0.198, 0.5507, 0.1341], ["O", "2i", 0.329, 0.9162, 0.6291], ["N", "2i", 0.3298, 0.9267, 0.0889], ["Br", "2i", 0.4693, 0.6316, 0.435]], "relaxed_in": "r²SCAN+rVV10", "starting_structure": "a measured one from the Crystallography Open Database"}, "ground_state": {"method": "r²SCAN+rVV10", "program": "dft", "energy_above_hull_meV_per_atom": 356, "magnetic_order": "none"}, "notes_on_the_results": {"notes": ["By Löwdin's projections, Br's p orbital along the axis of Vzz holds 1.22 electrons, and the two across it 1.96 each on average. These counts move charge from anions to cations, so they compare only between sites with like neighbours, and to about 0.03 electron. In our tests such counts followed large changes of a gradient, but not always those of about 10%.", "Where the asymmetry is near 1, Vzz's sign and axis say little.", "The remaining notes are on the crystal's structure and ground state.", "In our tests on crystals of molecules, so narrow a gap in r²SCAN+rVV10 was typically 25 to 40% narrower than HSE06's, which may itself be too narrow."]}, "run_times": {"this_property": ["r²SCAN+rVV10 single point with electric field gradients (48 atoms, 90 k-points): 32 s on 16 vCPUs (Intel Xeon).", "r²SCAN+rVV10 single point (48 atoms, 90 k-points): 61 s on 16 vCPUs (Intel Xeon).", "Together these used 25 vCPU-minutes."]}}